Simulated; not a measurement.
{"step": "SiClF2* → SiF2* + Cl*", "face": "MnP-type RhSi(011)", "about": "Part of a network of reactions for the thermal atomic layer deposition of RhSi on itself. The slab was cut from the crystal at rev-vdW-DF2's lattice (a = 5.570, b = 3.107, c = 6.393 Å), and is 7.0 Å thick, with its lowest 50% of atoms held and Si outermost. In rev-vdW-DF2 it had the lowest surface energy of 38 endings of 9 low-index faces that aren't polar, each in its smallest cell, at chemical potentials midway between those of the film's equilibria with its two neighbouring solids. In rev-vdW-DF2's tests of this slab with Cl, CO and an adatom, a finer k-mesh than the energies' moved an energy of adsorption by up to 0.02 eV (1.2%), and more held layers by 0.05 eV (3.8%), where the percentages are of those energies' mean size. The film is taken to be this form of the crystal, though it may grow in another, or be amorphous.", "method": "Plane-wave PAW DFT in our DFT code. rev-vdW-DF2 made the structures and vibrations, from starts that learned potentials proposed, and r²SCAN+rVV10, optB88-vdW and RPBE are single points on those structures. optB88-vdW is close kin to rev-vdW-DF2, so their agreement shows little, and RPBE has no dispersion, so it binds large fragments too weakly. A star marks what is adsorbed. Each fragment is alone in its cell on a clean face, where a film that grows is crowded and rough. Energies are electronic, with no zero-point energy unless they say so. The slab is Rh48Si48, with its lowest 48 atoms held, in a cell of 1.58 nm² by 22.5 Å, with a dipole correction. Its k-mesh is 2×2 shifted for structures and 2×2 shifted for energies, which are extrapolated from a Gaussian smearing of 0.2 eV. Each energy had a search for lower electronic states. rev-vdW-DF2's also tested for a magnet, and the other methods have spin only where it found one. Wavenumbers are with the slab held still, so by the reduced mass the stretch of a bond to one of its atoms is too low, by up to about half where that atom is much the lighter. Reactants and products are each at their lowest found, and apart, from runs that aren't among those timed here. Atoms count as bonded within 1.22 times the sum of their covalent radii plus 0.1 Å, and hollows of different stacking aren't told apart.", "search": "The learned potential PET-MAD began 18 scans and 40 guesses with the bonds half made, and refined the lowest, which it also tried at 24 other places. Another learned potential climbed from 32 copies of the lowest tops. DFT tried 3 of the lowest paths, and a lower one may exist. Moves between sites and conformers are taken to be faster than the step. One calculator jumped between all these structures, which is the likely cause of any warning on its trajectory's energy.", "known_errors": ["Against 15 barriers of small molecules on Ru, Rh, Ir and NiAl, derived from measurements (three are those of functionals that match molecular beams, one of them RPBE), the mean absolute error was 0.41 eV (46% of the mean size) in rev-vdW-DF2, 0.50 (55%) in r²SCAN+rVV10, 0.35 (39%) in optB88-vdW and 0.16 (18%) in RPBE. On average rev-vdW-DF2 put the 7 from the gas 0.56 eV (77%) too low, the 5 splittings on the surface 0.29 eV (31%) too low and the 3 recombinations 0.28 eV (22%) too high. In rev-vdW-DF2, 29 differences between them of over 0.2 eV (0.87 on average) were 58% off, and 86% had the right sign. So rev-vdW-DF2 missed our pass mark (0.2 eV and 25%, with differences under 50% off and 85% right in sign). RPBE met it. Trends between faces are barely tested. No measured case had a halogen, a precursor or a large ligand, or was on Mo or a silicide.", "A random 162 steps were searched again on PET-MAD alone, about three times as hard and from another seed. In rev-vdW-DF2 its top was over 0.1 eV lower (about 14% of a typical barrier) in 24, and that much higher in 11. Only 10 of the lower ones were converged saddles that lead to the products, and those were at most 0.5 eV lower.", "As a test of the program alone, VASP made r²SCAN+rVV10 single points on the same structures for 1099 steps of smaller fragments without spin. Its barriers differed from our DFT code's by a mean 0.004 eV (0.6% of their mean size), and by at most 0.03."], "outcome": "In DFT a rough band between a minimum of the reactants and one of the products showed no saddle above both, so the top is the highest minimum on it.", "top_above_the_reactants_eV": {"rev-vdW-DF2": 0.0, "r²SCAN+rVV10": 0.01, "optB88-vdW": 0.0, "RPBE": 0.0, "range": "0.01 eV, of values near zero (0.01 eV without RPBE)"}, "reaction_energy_eV": {"rev-vdW-DF2": -0.45, "r²SCAN+rVV10": -0.45, "optB88-vdW": -0.46, "RPBE": -0.52, "range": "0.07 eV, 15% of their mean size (0.01 eV without RPBE)", "signs": "agree"}, "rates": {"about": "By transition-state theory, at kT/h over the highest in free energy of the top and the two sides, with no tunnelling, diffusion or count of equivalent paths. Where two fragments meet, a constant is per site, and is to be multiplied by both coverages. The adsorbate's atoms vibrate harmonically on a rigid slab, with imaginary modes and those under 50 cm⁻¹ raised to that, which understates the entropy of what is loosely bound.", "°C": [200, 300, 400], "forward": {"rev-vdW-DF2_zero_point_change_to_the_top_eV": 0.0, "rev-vdW-DF2_prefactor_over_the_top_at_300_°C_per_s": "1.1e+13", "log10_rate_constant_per_s": {"rev-vdW-DF2": [12.9, 13.0, 13.1], "r²SCAN+rVV10": [12.9, 13.0, 13.1], "optB88-vdW": [12.9, 13.0, 13.1], "RPBE": [13.0, 13.1, 13.1], "range": [0.1, 0.1, 0.0], "range_without_RPBE": [0.0, 0.0, 0.0]}}, "backward": {"rev-vdW-DF2_zero_point_change_to_the_top_eV": 0.01, "rev-vdW-DF2_prefactor_over_the_top_at_300_°C_per_s": "7.9e+12", "log10_rate_constant_per_s": {"rev-vdW-DF2": [7.9, 8.9, 9.5], "r²SCAN+rVV10": [8.0, 8.9, 9.5], "optB88-vdW": [7.8, 8.7, 9.4], "RPBE": [7.2, 8.3, 9.0], "range": [0.8, 0.6, 0.5], "range_without_RPBE": [0.2, 0.2, 0.1]}}}, "in_rev-vdW-DF2": {"apart": {"SiClF2*": "Si to 2 Rh; Cl to 1 Si", "Cl*": "Cl to 1 Si", "SiF2*": "Si to 2 Rh"}, "along_the_path": {"before": {"eV_against_the_top_on_the_structures_mesh": 0.0, "parting_Si2–Cl4_Å": 2.26, "bonded": "Si to 1 Rh; Cl to 1 Si"}, "top": {"eV_against_the_top_on_the_structures_mesh": 0.0, "parting_Si2–Cl4_Å": 2.26, "bonded": "Si to 1 Rh; Cl to 1 Si"}, "after": {"eV_against_the_top_on_the_structures_mesh": -0.34, "parting_Si2–Cl4_Å": 3.63, "bonded": "Si to 2 Rh; Cl to 1 Si"}}, "at_the_top": {"bonds_to_the_slab_Å": {"Si2–Rh(s)": [2.28], "Cl4–Si(s)": [2.39]}, "own_bonds_Å": {"F1–Si2": 1.61, "Si2–F3": 1.61, "Si2–Cl4": 2.26}, "bader_charge_e": -0.1, "bader_charges_e": {"F1": -0.86, "Si2": 2.31, "F3": -0.86, "Cl4": -0.7}, "work_function_eV": {"clean": 4.84, "with_it": 5.01}, "d_band_centre_of_the_bonded_atoms_when_clean_eV": -2.06, "largest_move_of_a_slab_atom_Å": 0.21, "wavenumbers_cm-1": "28 59 68 135 160 190 204 248 347 390 808 842", "structure_Å": "F1 0.00 0.00 2.32; Si2 -0.99 1.06 1.61; F3 -0.85 2.33 2.58; Cl4 -2.91 0.19 2.43; Rh(s) -1.41 1.46 -0.60; Si(s) -3.44 0.28 0.10"}}, "run_times": ["a search for a fragment's poses with the learned potential PET-MAD (100 atoms): 391 s on 16 vCPUs (AMD EPYC).", "a search for a step's saddles with the learned potential PET-MAD (100 atoms): 909 s on 16 vCPUs (Intel Xeon).", "rev-vdW-DF2 search for a saddle and its ends in our DFT code, with the learned potential PET-MAD choosing the steps, 2 runs (100 atoms): 455 to 1,616 s each on 16 vCPUs (AMD EPYC).", "rev-vdW-DF2 relaxation of a slab in our DFT code (96 atoms): 34 s on 16 vCPUs (AMD EPYC).", "rev-vdW-DF2 single point on a slab in our DFT code, with a search for lower electronic states, 3 runs (96 to 100 atoms): 20 to 225 s each on 16 vCPUs (AMD EPYC).", "r²SCAN+rVV10 single point on a slab in our DFT code, with a search for lower electronic states, 2 runs (96 to 100 atoms): 98 to 139 s each on 16 vCPUs (AMD EPYC).", "optB88-vdW single point on a slab in our DFT code, with a search for lower electronic states, 2 runs (96 to 100 atoms): 34 to 43 s each on 16 vCPUs (AMD EPYC).", "RPBE single point on a slab in our DFT code, with a search for lower electronic states, 2 runs (96 to 100 atoms): 19 to 23 s each on 16 vCPUs (AMD EPYC).", "searches for saddles and their ends with a learned potential, and not DFT (100 atoms): 24 s on one shared H100.", "rev-vdW-DF2 force constants of an adsorbate by finite differences in our DFT code (100 atoms): 375 s on 16 vCPUs (AMD EPYC)."]}